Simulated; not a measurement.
{"formula": "Mg3RhPd2Ga3", "space_group": "P-62m", "property": "Bader charges", "method": {"name": "r²SCAN, with Bader's analysis of the density", "program": "our DFT code", "known_error": "In our tests on over 100 crystals, our DFT code's and VASP's mean charges of an element differed by 0.01 e in the median, and by about 0.3 e at most, in perchlorates, where our DFT code's match a calculation with all the electrons."}, "notes": ["A Bader charge is not an oxidation state: in a salt it's usually smaller, and in an alloy it also counts how the atoms share the space.", "Our own script averages the atoms' charges, and gives any maximum of the density on a bond between two like atoms of a non-metal or metalloid to those atoms.", "Electrons between the atoms, as in an electride, count as an atom's unless the density has a maximum there."], "structure": {"cell": {"a": 7.289, "c": 3.134}, "sites": [["Mg", "3f", 0.3853, 0, 0], ["Rh", "1a", 0, 0, 0], ["Pd", "2d", "1/3", "2/3", 0.5], ["Ga", "3g", 0.7201, 0, 0.5]], "relaxed_in": "r²SCAN", "starting_structure": "a calculated one from the Alexandria database"}, "values": {"mean_charges_e": {"Mg": 1.59, "Rh": -1.33, "Pd": -1.58, "Ga": -0.1}, "mean_basin_volumes_Å3": {"Mg": 5.8, "Rh": 22.1, "Pd": 25.7, "Ga": 17.8}}, "ground_state": {"method": "r²SCAN", "program": "our DFT code", "energy_above_hull_meV_per_atom": 34, "magnetic_order": "none"}, "run_times": {"this_property": ["Our DFT code, r²SCAN single point with Bader charges (9 atoms, 784 k-points): 29 s on 4 vCPUs (AMD EPYC)."]}}